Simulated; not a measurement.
{"formula": "Cs3Tl2NpCl9", "space_group": "P-3m1", "property": "Bader charges", "method": {"name": "r²SCAN+U (U = 1 eV on Np), with Bader's analysis of the density", "program": "our DFT code", "known_error": "In our tests on over 100 crystals, our DFT code's and VASP's mean charges of an element differed by 0.01 e in the median, and by about 0.3 e at most, in perchlorates, where our DFT code's match a calculation with all the electrons."}, "notes": ["Sites are numbered by element in the order of the structure's list, and are given only where an element's atoms differ by 0.05 e or more.", "A Bader charge is not an oxidation state: in a salt it's usually smaller, and in an alloy it also counts how the atoms share the space.", "Our own script averages the atoms' charges, and gives any maximum of the density on a bond between two like atoms of a non-metal or metalloid to those atoms.", "The values leave out spin–orbit coupling.", "The remaining notes are on the crystal's structure and ground state.", "The ground state's moments on neptunium are the spins alone, without the orbital moments that spin–orbit coupling brings. The real moments on neptunium, and their order, may be quite different, or they may vanish.", "r²SCAN+U can choose the wrong magnetic order, or give one to a crystal that really has none."], "structure": {"cell": {"a": 8.275, "c": 10.026}, "sites": [["Cs", "1a", 0, 0, 0], ["Cs", "2d", "1/3", "2/3", 0.2618], ["Tl", "2d", "1/3", "2/3", 0.8283], ["Np", "1b", 0, 0, 0.5], ["Cl", "3e", 0.5, 0, 0], ["Cl", "6i", 0.1465, 0.8535, 0.6547]], "relaxed_in": "r²SCAN+U (U = 1 eV on Np)", "starting_structure": "a calculated one from the Alexandria database"}, "values": {"mean_charges_e": {"Cs": 0.91, "Tl": 0.72, "Np": 2.33, "Cl": -0.72}, "charges_of_unlike_sites_e": {"Cl1": -0.78, "Cl2": -0.7}, "mean_basin_volumes_Å3": {"Cs": 44.7, "Tl": 30.7, "Np": 18.2, "Cl": 37.8}}, "ground_state": {"method": "r²SCAN+U", "program": "our DFT code", "energy_above_hull_meV_per_atom": 49, "magnetic_order": "antiferromagnetic"}, "notes_on_the_results": {"notes": ["The basins leave out 7% of the cell, where the density is under 0.001 electrons per bohr³.", "The remaining notes are on the crystal's structure and ground state.", "The spins lie 8.3 Å or more apart and hardly couple, so they would be paramagnetic at all but the lowest temperatures."]}, "run_times": {"this_property": ["Our DFT code, r²SCAN+U single point with Bader charges (30 atoms, 72 k-points, spin-polarised): 2.1 min on 16 vCPUs (Intel Xeon)."]}}